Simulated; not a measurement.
{"formula": "C8H12Br2O4", "space_group": "P2_1/c", "property": "point defect", "of": {"defect": "N on O's site", "site": ["O", "4e", 0.1243, 0.0745, 0.1089]}, "method": {"name": "r²SCAN+rVV10 supercell at one k-point, searched from several starting structures in PBEsol, corrected for its size, and set against HSE06's band edges", "program": "VASP 6.6.1, with our DFT code for the band edges and the permittivity, and pydefect 0.10.1 for the correction", "known_error": "Twenty-four acceptors' levels were 0.26 eV from measured ones on average, and mostly too deep; formation energies were 0.5 eV off for Schottky and Frenkel pairs, nearly all in halides, and a like calculation of neutral oxygen vacancies was 0.8 eV off."}, "notes": ["Charges from +3 to −1 were calculated, in a supercell of 104 atoms whose images lie 8.7 Å apart. There, at one mean-value k-point, away from Γ, VASP relaxed 18 defect structures with PBEsol, and then, with r²SCAN+rVV10, the best at each charge that the defect held. A relaxation stops, often at its first step in the second functional, once it is predicted to gain under 4 meV more in the first or 8 meV in the second, and that gain is counted. One that runs out of steps may have up to 50 meV left. The size correction (after Kumagai and Oba) uses a static permittivity of 2.8 to 3.4 by axis. Of two sites it is on the one that is lowest at a charge of −1, by 1.22 eV in PBEsol. Its other charges were started only there, and on another site its levels may differ.", "Only the nearest neighbours are listed, so longer bonds may be left out.", "The remaining notes are on the crystal's structure and ground state.", "In a crystal of molecules, the gap in r²SCAN+rVV10 was typically 35 to 45% narrower than by G₀W₀ in our tests."], "caution": "Some of these results are doubtful; see the notes after them.", "structure": {"cell": {"a": 4.365, "b": 11.834, "c": 10.459, "beta": 90.84}, "sites": [["C", "4e", 0.0575, 0.0017, 0.3161], ["C", "4e", 0.0706, 0.0411, 0.4532], ["C", "4e", 0.2302, 0.0796, 0.2286], ["C", "4e", 0.2939, 0.1398, 0.0171], ["H", "4e", 0.0561, 0.6211, 0.0456], ["H", "4e", 0.1754, 0.0119, 0.7186], ["H", "4e", 0.1817, 0.124, 0.9256], ["H", "4e", 0.3072, 0.0609, 0.4805], ["H", "4e", 0.2836, 0.2291, 0.0417], ["H", "4e", 0.5322, 0.1122, 0.0167], ["O", "4e", 0.1243, 0.0745, 0.1089], ["O", "4e", 0.4451, 0.1373, 0.2637], ["Br", "4e", 0.2585, 0.6476, 0.7928]], "relaxed_in": "r²SCAN+rVV10", "starting_structure": "a measured one from the Crystallography Open Database"}, "values": {"stable_charges": null, "transition_levels": null, "formation_energy_with_fermi_level_at_valence_band_top_eV": null, "formation_energy_with_fermi_level_in_mid_gap_eV": null}, "ground_state": {"method": "r²SCAN+rVV10", "program": "our DFT code", "energy_above_hull_meV_per_atom": 206, "magnetic_order": "none"}, "notes_on_the_results": {"notes": ["The band edges are HSE06's, by our DFT code, 5.7 eV apart. Aligned by the mean electrostatic potential, HSE06's valence-band top lies 0.69 eV below r²SCAN+rVV10's, and its conduction-band bottom 0.52 eV above r²SCAN+rVV10's, whose gap is 4.48 eV with the supercell's settings. Unless it is said below, a deep level stays put while those edges move, so its depth changes by that edge's shift.", "The defect's levels aren't settled, since at a charge of +3 a run didn't finish or didn't settle.", "The study goes on without counting those runs of the defect, so none of the numbers below is settled. The perfect crystal itself may gain by the distortion that one of the defect's states sets off. As the Fermi level rises through the gap, the defect's charge goes from +1 to 0, then −1. (+1/0) lies 2.23 eV above the valence-band top and 3.46 eV below the conduction-band bottom. (0/−1) lies 3.12 eV above the valence-band top and 2.56 eV below the conduction-band bottom.", "At a charge of −1, it has 2 C at 1.31 to 1.45 Å, where O had 2 C at 1.33 to 1.45 Å. At a charge of 0, with one unpaired electron and 64% of the atoms' spin on one N, it has 2 C at 1.37 to 1.43 Å, where O had 2 C at 1.33 to 1.45 Å, and lies 0.3 Å off the site. At a charge of +1, it has 2 C at 1.27 to 1.38 Å, where O had 2 C at 1.33 to 1.45 Å, and lies 0.3 Å off the site, and one H atom has moved 2.3 Å away from the defect's site.", "Formation energy, not settled: 2.73 eV with the Fermi level in mid-gap (0.51 eV at the valence-band top and 0.17 eV at the conduction-band bottom), with chemical potentials, counted from the elements at 0 K, of −1.81 eV for N and −2.67 eV for O, in equilibrium with elemental C, solid CH₄ from the Materials Project, solid (H₃O)Br from the Materials Project, solid (H₃O)Br·2H₂O from the Materials Project and solid NH₄Br from the Materials Project. By these energies the crystal can't form from Br₂, H₂ and O₂ at 1000 K and 1 bar (−1.08 eV for Br, −0.71 eV for H and −1.10 eV for O), so, of the growths that its competing phases allow, the one that needs the least of those gases is taken, whether or not it is the best. These energies put the crystal 206 meV per atom above its competing phases of other formulas, so it is taken as level with them, which narrows the chemical potentials' range or fixes them.", "At a charge of −1 the defect can capture a hole from the valence-band top, which frees 3.12 eV. Its luminescence isn't settled, since its levels aren't, so these numbers are only for information. The atoms then move, by 3.7 amu^½ Å in mass-weighted distance, and give 0.55 eV to phonons, so the emission peaks at 2.57 eV. Of that relaxation, 0.11 eV is the correction for the cell's size, mostly for the ions' polarisation beyond it. The motion and its forces are only those within the cell. By the forces that set off that motion, the phonons' mean energy is 113 meV, and so the Huang–Rhys factor is 4.9. That makes the band 0.59 eV wide at half its height in the cold, and 0.60 eV at 300 K. The two states' parabolas cross 3.0 eV up, which is the classical barrier to capture without light. Any error in HSE06's gap passes into these energies.", "At a charge of +3 and −1 at least one starting structure didn't settle, or rearranged the whole cell, and is left out.", "The remaining notes are on the crystal's structure and ground state.", "Its volume ends 7% smaller than in the measured structure from which it began. The calculation leaves out thermal and zero-point expansion."]}, "run_times": {"this_property": ["Our DFT code, r²SCAN single point, 2 runs (52 atoms): 7 s (20 k-points) and 10 s (84 k-points) on 16 vCPUs (AMD EPYC).", "Our DFT code, r²SCAN single point with band energies, 4 runs (52 atoms): from 6 s (20 k-points, bands at 10 k-points) to 22 s (20 k-points, bands at 58 k-points) on 16 vCPUs (AMD EPYC), summing to 52 s.", "Our DFT code, HSE06 single point with band energies (52 atoms, 12 k-points, bands at 2 k-points): 2.1 min on 16 vCPUs (AMD EPYC).", "Our DFT code, r²SCAN DFPT Γ-point phonons, permittivity and Born charges with their ground state (52 atoms, 20 k-points): 21 min on 16 vCPUs (Intel Xeon).", "pydefect, finite-size charge corrections, 26 runs: 2 to 4 s each on 4 vCPUs, summing to 71 s.", "Its runs, timed or not, include those on the perfect crystal, and any on an element, but not those behind its hull of competing phases."]}}